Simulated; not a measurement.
{"material": "amorphous Sc₂Ti₂O₇ on AlGaAs₂", "family": "amorphous insulators on silicon, germanium and other cubic channels", "design": {"channel": "AlGaAs2", "host": "Ti", "guest": "Sc", "share": 0.5, "nitrogen": 0}, "what": "one cell of amorphous Sc₂Ti₂O₇", "formula": "Sc20Ti20O70", "method": "Quenched from the melt with the learned potential PET-MAD, which also gave the vibrations, and relaxed with its cell in r²SCAN (our DFT code). The gap with vibrations is from one snapshot, so its difference from the gap at rest is noisy. A gap is at Γ. It passes over one filled level for every 20 anions, and up to as many empty ones that are spread over fewer than ten atoms. The optical permittivity is from r²SCAN in VASP.", "check_against_measurements": {"summary": "This method failed its check, against internal photoemission from one group on 12 channels and photoemission from seven groups on silicon. Between channels, a change in the insulator's conduction edge over the channel's valence edge was 0.68 eV off (root mean square), where 0.5 was allowed and predicting no change gives 0.70. A change of insulator was 0.69 eV off for electrons, against 0.64, and 0.87 for holes, against 0.92. Without silica, both were about twice as far off as predicting no change. Against internal photoemission, the conduction edges of insulators other than silica lay 0.5 eV too low on silicon, on average, and 0.5 eV too high on germanium. Barriers for holes were 0.7 eV too high on average, and Al₂O₃'s and HfO₂'s on silicon 0.9 to 2.3 eV too high. Nine of the alloy channels weren't compared, SiGe among them. The channel's gap, which the barrier for electrons subtracts, is unchecked, as are the density, the permittivity and the bonds.", "properties": {}}, "caveats": ["By our own rule, a cell is partly crystallised if its cations' strongest Bragg peak is over half a perfect crystal's. Glassy ones have 0.15 to 0.4 of it, and some lie between.", "The hybrid's gaps of these glasses can miss those of real films by about 2 eV either way. Silica's is 9.9 eV against a measured 8.9 (Afanas'ev and Stesmans, 2000)."], "quench_ps": 14.1, "partly_crystallised": false, "density_g_cm3": 3.365, "optical_permittivity_zz": 4.156, "gap_ev": {"r2scan": 3.473, "hse06": 4.641, "dielectric_dependent_pbe0": 5.324, "dielectric_dependent_pbe0_with_vibrations": 4.749}, "cations": {"Sc": {"anions_around": 6.0, "median_bond_angstrom": 2.118}, "Ti": {"anions_around": 5.15, "median_bond_angstrom": 1.895}}, "largest_force_left_ev_angstrom": 0.035, "structure_from_learned_potential": {"lattice_angstrom": [[11.406, 0.0, 0.0], [0.0, 11.406, 0.0], [0.0, 0.0, 11.406]], "sites_fractional": [["Sc", 0.6575, 0.7414, 0.7712], ["O", 0.0031, 0.549, 0.8482], ["O", 0.955, 0.581, 0.3176], ["Ti", 0.1032, 0.5789, 0.9883], ["O", 0.9063, 0.0468, 0.9005], ["Ti", 0.8809, 0.0664, 0.5121], ["O", 0.6544, 0.8188, 0.9497], ["O", 0.5022, 0.8393, 0.3604], ["Ti", 0.9969, 0.8194, 0.072], ["O", 0.5466, 0.6901, 0.1702], ["O", 0.8292, 0.4689, 0.5083], ["O", 0.2972, 0.2758, 0.9819], ["O", 0.6589, 0.052, 0.9228], ["Ti", 0.2111, 0.3099, 0.6112], ["O", 0.4454, 0.4235, 0.9224], ["Sc", 0.7304, 0.2995, 0.1874], ["O", 0.3788, 0.058, 0.8614], ["Ti", 0.4253, 0.0319, 0.7072], ["O", 0.3166, 0.736, 0.2457], ["O", 0.9593, 0.6567, 0.0479], ["Ti", 0.9245, 0.1759, 0.99], ["O", 0.132, 0.044, 0.7632], ["O", 0.2188, 0.9974, 0.0403], ["Ti", 0.0073, 0.3816, 0.8307], ["O", 0.1002, 0.5147, 0.1436], ["Sc", 0.5118, 0.0732, 0.2184], ["O", 0.9958, 0.6122, 0.5622], ["Sc", 0.6307, 0.1485, 0.4482], ["O", 0.1257, 0.7253, 0.4073], ["Ti", 0.9455, 0.6445, 0.717], ["O", 0.1579, 0.3083, 0.7783], ["O", 0.5294, 0.9221, 0.7666], ["Ti", 0.7699, 0.9481, 0.9296], ["Sc", 0.3752, 0.9464, 0.4185], ["Ti", 0.2819, 0.4016, 0.8643], ["O", 0.6979, 0.6296, 0.4138], ["Sc", 0.6781, 0.8129, 0.4342], ["Sc", 0.6568, 0.4573, 0.4864], ["O", 0.0997, 0.2104, 0.5543], ["O", 0.5878, 0.4029, 0.1225], ["O", 0.0065, 0.7815, 0.7366], ["O", 0.563, 0.9336, 0.129], ["Sc", 0.6837, 0.9797, 0.6677], ["O", 0.3363, 0.9532, 0.5956], ["O", 0.3893, 0.8306, 0.0286], ["Ti", 0.1977, 0.0143, 0.2218], ["Sc", 0.1678, 0.6596, 0.2477], ["O", 0.3415, 0.3722, 0.1952], ["O", 0.8486, 0.0612, 0.6688], ["O", 0.0808, 0.1945, 0.0084], ["Sc", 0.9752, 0.9536, 0.7514], ["Sc", 0.5122, 0.949, 0.9487], ["O", 0.3551, 0.9757, 0.2321], ["Sc", 0.619, 0.5408, 0.241], ["O", 0.7281, 0.001, 0.4875], ["O", 0.0554, 0.8718, 0.945], ["Sc", 0.8052, 0.0142, 0.2347], ["O", 0.8795, 0.3925, 0.1421], ["O", 0.8922, 0.3084, 0.9103], ["O", 0.335, 0.3405, 0.4873], ["O", 0.8727, 0.7824, 0.4488], ["Ti", 0.9073, 0.541, 0.1675], ["Ti", 0.3558, 0.4297, 0.3554], ["O", 0.6451, 0.5756, 0.8576], ["O", 0.3466, 0.4036, 0.7171], ["O", 0.8384, 0.1547, 0.1207], ["O", 0.8464, 0.8927, 0.078], ["O", 0.8431, 0.2156, 0.4792], ["Ti", 0.4453, 0.8093, 0.2021], ["Sc", 0.1737, 0.3135, 0.1112], ["O", 0.0214, 0.9674, 0.5617], ["O", 0.6737, 0.1401, 0.2739], ["O", 0.577, 0.4328, 0.6622], ["O", 0.1732, 0.716, 0.0578], ["O", 0.7314, 0.8632, 0.2719], ["Ti", 0.3076, 0.6786, 0.7603], ["O", 0.1337, 0.4179, 0.9616], ["Sc", 0.2129, 0.1194, 0.9008], ["Sc", 0.1778, 0.0514, 0.591], ["O", 0.6456, 0.8193, 0.606], ["Sc", 0.0297, 0.8773, 0.4039], ["O", 0.1815, 0.1666, 0.2177], ["Sc", 0.467, 0.2925, 0.6131], ["O", 0.0736, 0.8753, 0.209], ["O", 0.125, 0.4325, 0.5446], ["O", 0.5515, 0.1191, 0.6386], ["O", 0.5738, 0.3035, 0.4801], ["Ti", 0.8647, 0.6231, 0.4449], ["O", 0.4648, 0.6568, 0.7533], ["O", 0.2485, 0.5735, 0.8718], ["Ti", 0.1499, 0.5959, 0.505], ["O", 0.49, 0.5047, 0.368], ["O", 0.4948, 0.1883, 0.0897], ["O", 0.4771, 0.0849, 0.3957], ["O", 0.7947, 0.6532, 0.7013], ["Ti", 0.4515, 0.3347, 0.071], ["O", 0.7651, 0.616, 0.163], ["O", 0.2683, 0.8172, 0.8224], ["Sc", 0.6942, 0.7793, 0.1231], ["O", 0.9405, 0.3755, 0.6947], ["O", 0.9286, 0.0165, 0.3538], ["Sc", 0.9529, 0.3477, 0.5303], ["O", 0.7876, 0.8823, 0.7852], ["O", 0.2446, 0.6498, 0.6167], ["O", 0.7091, 0.4074, 0.316], ["Ti", 0.5283, 0.5071, 0.7971], ["O", 0.2325, 0.5323, 0.3646], ["O", 0.3186, 0.1763, 0.6487], ["Ti", 0.2403, 0.848, 0.9784], ["O", 0.1925, 0.9821, 0.3919]]}, "structure_after_r2scan": {"lattice_angstrom": [[11.388, 0.013, -0.153], [0.013, 11.299, -0.0], [-0.153, -0.0, 11.419]], "sites_fractional": [["Sc", 0.6568, 0.7434, 0.7698], ["O", 0.9819, 0.5517, 0.8803], ["O", 0.9454, 0.5427, 0.3322], ["Ti", 0.1011, 0.5797, 0.994], ["O", 0.9153, 0.0359, 0.9054], ["Ti", 0.8894, 0.0703, 0.5217], ["O", 0.6552, 0.8205, 0.9504], ["O", 0.509, 0.8489, 0.3572], ["Ti", 0.9933, 0.8297, 0.0765], ["O", 0.5453, 0.6939, 0.171], ["O", 0.8152, 0.4709, 0.5228], ["O", 0.2976, 0.2763, 0.9813], ["O", 0.6638, 0.0544, 0.9125], ["Ti", 0.2073, 0.3047, 0.6104], ["O", 0.4423, 0.4262, 0.9204], ["Sc", 0.7265, 0.303, 0.1806], ["O", 0.3812, 0.0583, 0.8611], ["Ti", 0.4281, 0.028, 0.7088], ["O", 0.3149, 0.7538, 0.2539], ["O", 0.9751, 0.6676, 0.0872], ["Ti", 0.9203, 0.1752, 0.9814], ["O", 0.1347, 0.0337, 0.7661], ["O", 0.2139, 0.9966, 0.0364], ["Ti", 0.0082, 0.3828, 0.8407], ["O", 0.1027, 0.503, 0.1462], ["Sc", 0.5176, 0.0767, 0.2213], ["O", 0.9936, 0.6098, 0.5574], ["Sc", 0.6466, 0.1594, 0.4453], ["O", 0.1107, 0.716, 0.388], ["Ti", 0.9405, 0.6209, 0.7189], ["O", 0.1539, 0.3055, 0.778], ["O", 0.5316, 0.9165, 0.7676], ["Ti", 0.7713, 0.9463, 0.9275], ["Sc", 0.3815, 0.9533, 0.4179], ["Ti", 0.2802, 0.4017, 0.8589], ["O", 0.6914, 0.6317, 0.4124], ["Sc", 0.6811, 0.8185, 0.4335], ["Sc", 0.644, 0.4645, 0.4926], ["O", 0.0882, 0.2042, 0.5636], ["O", 0.5847, 0.4103, 0.1202], ["O", 0.0103, 0.758, 0.7387], ["O", 0.5664, 0.9379, 0.1278], ["Sc", 0.6877, 0.9836, 0.6697], ["O", 0.34, 0.9501, 0.5935], ["O", 0.3916, 0.8369, 0.0292], ["Ti", 0.1984, 0.0179, 0.2233], ["Sc", 0.1781, 0.6556, 0.2399], ["O", 0.3431, 0.369, 0.1947], ["O", 0.859, 0.0558, 0.6761], ["O", 0.0753, 0.2037, 0.0001], ["Sc", 0.9828, 0.9337, 0.7562], ["Sc", 0.5143, 0.9526, 0.9491], ["O", 0.3583, 0.987, 0.2313], ["Sc", 0.6188, 0.543, 0.2446], ["O", 0.7342, 0.0065, 0.4938], ["O", 0.0564, 0.8529, 0.9421], ["Sc", 0.8108, 0.0201, 0.2333], ["O", 0.8728, 0.3923, 0.1246], ["O", 0.884, 0.2963, 0.8806], ["O", 0.3317, 0.3347, 0.4851], ["O", 0.8729, 0.7781, 0.4415], ["Ti", 0.9051, 0.5352, 0.1757], ["Ti", 0.3572, 0.4247, 0.3556], ["O", 0.6457, 0.579, 0.8579], ["O", 0.3409, 0.3966, 0.7125], ["O", 0.836, 0.1554, 0.1117], ["O", 0.8436, 0.8955, 0.0804], ["O", 0.8405, 0.221, 0.4923], ["Ti", 0.4455, 0.8156, 0.2012], ["Sc", 0.1737, 0.3176, 0.1113], ["O", 0.0248, 0.9546, 0.5652], ["O", 0.6814, 0.1444, 0.2731], ["O", 0.5697, 0.4356, 0.6632], ["O", 0.1955, 0.7031, 0.0538], ["O", 0.7353, 0.8706, 0.2726], ["Ti", 0.2998, 0.6782, 0.7503], ["O", 0.137, 0.4199, 0.9592], ["Sc", 0.2123, 0.1197, 0.9011], ["Sc", 0.1783, 0.0443, 0.5937], ["O", 0.6474, 0.8231, 0.6047], ["Sc", 0.0285, 0.8769, 0.4034], ["O", 0.1735, 0.1704, 0.2159], ["Sc", 0.4646, 0.2882, 0.6124], ["O", 0.0732, 0.8901, 0.2063], ["O", 0.1228, 0.4258, 0.5309], ["O", 0.5511, 0.1194, 0.6467], ["O", 0.5714, 0.3059, 0.4832], ["Ti", 0.859, 0.6177, 0.4451], ["O", 0.4573, 0.6541, 0.7505], ["O", 0.2376, 0.5704, 0.8534], ["Ti", 0.1417, 0.5916, 0.4944], ["O", 0.49, 0.5044, 0.3694], ["O", 0.5035, 0.1908, 0.0888], ["O", 0.4885, 0.09, 0.3973], ["O", 0.7929, 0.6503, 0.6986], ["Ti", 0.4496, 0.3356, 0.0696], ["O", 0.7666, 0.6185, 0.169], ["O", 0.2697, 0.8168, 0.8199], ["Sc", 0.6929, 0.783, 0.126], ["O", 0.9627, 0.4285, 0.6989], ["O", 0.9296, 0.0218, 0.3612], ["Sc", 0.9482, 0.3601, 0.537], ["O", 0.7907, 0.8762, 0.786], ["O", 0.2399, 0.6527, 0.6024], ["O", 0.7096, 0.405, 0.3151], ["Ti", 0.5268, 0.5091, 0.7991], ["O", 0.2379, 0.5317, 0.3601], ["O", 0.3132, 0.1723, 0.6442], ["Ti", 0.2411, 0.8454, 0.9747], ["O", 0.1954, 0.9831, 0.3915]]}, "run_times": ["r²SCAN and HSE06 on the channel's crystal in our DFT code (8 atoms): 41 s on 16 vCPUs (AMD EPYC).", "melt, quench and vibrations of the glass with PET-MAD, 6 runs (110 atoms): 2,311 to 3,301 s each on 4 vCPUs (AMD EPYC).", "r²SCAN relaxation of the glass in our DFT code, 6 runs (110 atoms): 186 to 826 s each on 16 vCPUs (AMD EPYC, Intel Xeon).", "levels of the glass in our DFT code, once with HSE06 and twice with dielectric-dependent PBE0, 6 runs (110 atoms): 238 to 871 s each on 16 vCPUs (AMD EPYC, Intel Xeon).", "melt and quench of the insulator on the channel with PET-MAD, 10 runs (232 atoms): 546 to 1,466 s each on 16 vCPUs (AMD EPYC, Intel Xeon).", "r²SCAN relaxation of the stack in our DFT code, 10 runs (232 atoms): 196 to 830 s each on 16 vCPUs (AMD EPYC, Intel Xeon)."]}